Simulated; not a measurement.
{"formula": "Ag2GeS3", "space_group": "Cc", "property": "surface energy and band edges", "of": {"face": "(1 1 -1)", "terminations": ["half a plane of S, with Ag at 0.29 Å beneath it as cut", "half a plane of S, with Ge at 1.24 Å beneath it as cut"]}, "method": {"name": "r²SCAN on a slab", "program": "dft"}, "notes": ["The cut leaves half of one plane on each side, and a face that ends in a whole plane can have very different values.", "The cut breaks 9.2 Ag–S (2.52 to 2.61 Å) and 1.8 Ge–S (2.34 Å) bonds per nm², for the two new faces together.", "The slab's two sides differ, so its energy and stress are their means, and any pair of numbers is in the order of the terminations.", "The slab is bare and stoichiometric. A learned potential (PET-OMat) chose its cut.", "The remaining notes are on the crystal's structure and ground state.", "r²SCAN puts Cu's and Ag's filled d levels too high, so such a compound's gap is typically 0.6 to 1.1 eV too narrow, and can close."], "caution": "Some of these results are doubtful; see the notes after them.", "values": {"mean_surface_energy_J_per_m2": null, "ionisation_energy_eV": null, "electron_affinity_eV": null}, "structure": {"cell": {"a": 6.739, "b": 12.371, "c": 6.639, "beta": 105.44}, "sites": [["Ag", "4a", 0, 0.0971, 0], ["Ag", "4a", 0.0213, 0.2593, 0.5112], ["Ge", "4a", 0.4751, 0.0804, 0.4801], ["S", "4a", 0.1058, 0.4334, 0.3427], ["S", "4a", 0.1252, 0.2753, 0.9027], ["S", "4a", 0.1406, 0.0812, 0.3997]], "relaxed_in": "r²SCAN", "starting_structure": "a calculated one from the Open Quantum Materials Database", "slab": {"atoms": 60, "thickness_A": 24.4, "surface_cell": {"a": 7.04, "b": 8.1, "gamma": 107.1}}}, "ground_state": {"method": "r²SCAN", "program": "dft", "energy_above_hull_meV_per_atom": 7, "magnetic_order": "none"}, "notes_on_the_results": {"notes": ["As cut, the slab has an electric field inside, from a polar cut or from charge that passes between its sides, and it wasn't relaxed. Another termination of this face needn't have one. Such a field tilts a slab's levels, and makes its energy depend on its thickness. So its figures are unreliable, and none is given as a value.", "The remaining notes are on the crystal's structure and ground state.", "Started from a learned potential's guess instead, DFT relaxes the crystal into another form, with space group Cc and 21.77 Å³ per atom, which is 7 meV per atom lower.", "The crystal lies 7 meV per atom above another structure of this formula, one from our own calculations in space group Cc too but with its atoms arranged differently."], "on_the_method": {"known_error": "None applies, since it gives no value."}}, "run_times": {"this_property": ["The learned potential PET-OMat, first guess at the structure, which DFT may not use (12 atoms): 8 s on 4 vCPUs (AMD EPYC).", "The learned potential PET-OMat, screening and relaxations of candidate slabs, 5 runs (at most 128 atoms): from 57 s (1 face) to 6.2 min (14 faces) on 16 vCPUs (AMD EPYC), summing to 13 min.", "r²SCAN single point, 25 runs: from 19 s (24 atoms, 25 k-points, cell with vacuum) to 8.7 min (120 atoms, 30 k-points, cell with vacuum) on 16 vCPUs (AMD EPYC), summing to 43 min.", "r²SCAN single point, 7 runs: from 20 s (24 atoms, 9 k-points, cell with vacuum) to 48 s (12 atoms, 160 k-points) on 4 vCPUs (AMD EPYC), summing to 3.8 min.", "r²SCAN relaxation in a fixed cell, 4 runs (16 k-points, cell with vacuum): from 30 s (24 atoms, 7 steps) to 58 s (36 atoms, 8 steps) on 16 vCPUs (AMD EPYC), summing to 2.6 min.", "r²SCAN single point with band energies, 2 runs (36 atoms, 25 k-points, bands at 20 k-points, cell with vacuum): 53 to 54 s each on 16 vCPUs (AMD EPYC).", "r²SCAN single point with band energies, 2 runs (12 atoms, bands at 1 k-point): 16 s (4×4×4 k-mesh) and 17 s (80 k-points) on 4 vCPUs (AMD EPYC).", "HSE06 single point with band energies (12 atoms, 4×4×4 k-mesh, bands at 1 k-point): 32 s on 16 vCPUs (AMD EPYC).", "HSE06 single point, 2 runs (24 atoms, 9 k-points, cell with vacuum): 59 s to 1.9 min each on 16 vCPUs.", "Together these used 17 vCPU-hours.", "These runs were for 10 cuts of its faces together."]}}